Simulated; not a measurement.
{"step": "Ni(CH2CHCH2)(Cp)* → Ni(Cp)* + CH2CHCH2*", "abbreviations": {"Cp": "cyclopentadienyl, C5H5"}, "face": "NiSi₂(111)", "about": "Part of a network of reactions for the thermal atomic layer deposition of NiSi2 on itself. The slab was cut from the crystal at rev-vdW-DF2's lattice (a = 5.437 Å), and is 10.9 Å thick, with its lowest 50% of atoms held and Si outermost. In rev-vdW-DF2 it had the lowest surface energy of 18 endings of 9 low-index faces that aren't polar, each in its smallest cell, at chemical potentials midway between those of the film's equilibria with its two neighbouring solids. In rev-vdW-DF2's tests of this slab with Cl, CO and an adatom, a finer k-mesh than the energies' moved an energy of adsorption by up to 0.02 eV (2.5%), a wider cell (where the site was the same) by 0.009 eV (1.1%), and more held layers by 0.01 eV (1.2%), where the percentages are of those energies' mean size.", "method": "Plane-wave PAW DFT in our DFT code. rev-vdW-DF2 made the structures and vibrations, from starts that learned potentials proposed, and r²SCAN+rVV10, optB88-vdW and RPBE are single points on those structures. optB88-vdW is close kin to rev-vdW-DF2, so their agreement shows little, and RPBE has no dispersion, so it binds large fragments too weakly. A star marks what is adsorbed. Each fragment is alone in its cell on a clean face, where a film that grows is crowded and rough. Energies are electronic, with no zero-point energy unless they say so. The slab is Ni36Si72, with its lowest 54 atoms held, in a cell of 1.15 nm² by 30 Å, with a dipole correction. Its k-mesh is 2×2 shifted for structures and 3×3 shifted for energies, which are extrapolated from a Gaussian smearing of 0.2 eV. Each energy had a search for lower electronic states. rev-vdW-DF2's also tested for a magnet, and the other methods have spin only where it found one. Wavenumbers are with the slab held still, so by the reduced mass the stretch of a bond to one of its atoms is too low, by up to about half where that atom is much the lighter. Reactants and products are each at their lowest found, and apart, from runs that aren't among those timed here. For a metal complex that any cycle doses, a whole silane, H2, O2, O3 and N2O, that is only among the forms in which it lands from the gas. Free molecules and solids were relaxed in rev-vdW-DF2 too, in cells and meshes of their own, and each method has one cutoff for them and the slab. Atoms count as bonded within 1.22 times the sum of their covalent radii plus 0.1 Å, and hollows of different stacking aren't told apart.", "search": "The learned potential PET-MAD began 32 scans, and refined the lowest. Another learned potential climbed from 32 copies of the lowest tops. DFT tried 3 of the lowest paths, and a lower one may exist. Moves between sites and conformers are taken to be faster than the step. One calculator jumped between all these structures, which is the likely cause of any warning on its trajectory's energy.", "known_errors": ["Against 15 barriers of small molecules on Ru, Rh, Ir and NiAl, derived from measurements (three are those of functionals that match molecular beams, one of them RPBE), the mean absolute error was 0.41 eV (46% of the mean size) in rev-vdW-DF2, 0.50 (55%) in r²SCAN+rVV10, 0.35 (39%) in optB88-vdW and 0.16 (18%) in RPBE. On average rev-vdW-DF2 put the 7 from the gas 0.56 eV (77%) too low, the 5 splittings on the surface 0.29 eV (31%) too low and the 3 recombinations 0.28 eV (22%) too high. In rev-vdW-DF2, 29 differences between them of over 0.2 eV (0.87 on average) were 58% off, and 86% had the right sign. So rev-vdW-DF2 missed our pass mark (0.2 eV and 25%, with differences under 50% off and 85% right in sign). RPBE met it. Trends between faces are barely tested. No measured case had a halogen, a precursor or a large ligand, or was on Mo or a silicide.", "In all 26 whole reactions that were checked against tabulated enthalpies (of metal halides, carbonyls and RuO₄), all four methods put the way from the gaseous precursor to the film too far uphill, by a mean 1.6 to 1.9 eV a molecule (47% to 57% of the mean size). Their spread doesn't show this error, and how it's shared among the steps is unknown.", "A random 162 steps were searched again on PET-MAD alone, about three times as hard and from another seed. In rev-vdW-DF2 its top was over 0.1 eV lower (about 14% of a typical barrier) in 24, and that much higher in 11. Only 10 of the lower ones were converged saddles that lead to the products, and those were at most 0.5 eV lower.", "As a test of the program alone, VASP made r²SCAN+rVV10 single points on the same structures for 1099 steps of smaller fragments without spin. Its barriers differed from our DFT code's by a mean 0.004 eV (0.6% of their mean size), and by at most 0.03."], "outcome": "The top is a saddle that was converged on DFT's forces, with a negative curvature along its mode. DFT relaxations from its two sides gave the structures before and after it. Those could stop at 0.05 eV/Å, so either may be a shelf and no true minimum. It's the highest point of a path of several stages, not all of which DFT followed.", "top_above_the_reactants_eV": {"rev-vdW-DF2": 0.31, "r²SCAN+rVV10": 0.43, "optB88-vdW": 0.25, "RPBE": 0.27, "range": "0.18 eV, 57% of their mean size (0.18 eV without RPBE)"}, "top_above_the_free_molecule_eV": {"rev-vdW-DF2": -1.41, "r²SCAN+rVV10": -1.51, "optB88-vdW": -1.59, "RPBE": -0.18, "range": "1.41 eV, 120% of their mean size (0.18 eV without RPBE)", "signs": "agree"}, "reaction_energy_eV": {"rev-vdW-DF2": -1.27, "r²SCAN+rVV10": -1.28, "optB88-vdW": -1.19, "RPBE": -1.08, "range": "0.20 eV, 17% of their mean size (0.09 eV without RPBE)", "signs": "agree"}, "rates": {"about": "By transition-state theory, at kT/h over the highest in free energy of the top and the two sides, with no tunnelling, diffusion or count of equivalent paths. Where two fragments meet, a constant is per site, and is to be multiplied by both coverages. The adsorbate's atoms vibrate harmonically on a rigid slab, with imaginary modes and those under 50 cm⁻¹ raised to that, which understates the entropy of what is loosely bound.", "°C": [200, 300, 400], "forward": {"rev-vdW-DF2_zero_point_change_to_the_top_eV": -0.05, "rev-vdW-DF2_prefactor_over_the_top_at_300_°C_per_s": "4.1e+13", "log10_rate_constant_per_s": {"rev-vdW-DF2": [10.8, 11.3, 11.7], "r²SCAN+rVV10": [9.5, 10.3, 10.8], "optB88-vdW": [11.4, 11.8, 12.2], "RPBE": [11.2, 11.7, 12.0], "range": [1.9, 1.5, 1.4], "range_without_RPBE": [1.9, 1.5, 1.4]}}, "backward": {"rev-vdW-DF2_zero_point_change_to_the_top_eV": -0.03, "rev-vdW-DF2_prefactor_over_the_top_at_300_°C_per_s": "6.1e+14", "log10_rate_constant_per_s": {"rev-vdW-DF2": [-1.7, 1.2, 3.3], "r²SCAN+rVV10": [-3.2, 0.0, 2.3], "optB88-vdW": [-0.4, 2.4, 4.3], "RPBE": [0.7, 3.3, 5.1], "range": [3.9, 3.3, 2.8], "range_without_RPBE": [2.8, 2.4, 2.0]}}, "from_the_gas": {"about": "Of an ideal gas that is trapped at every collision, and then either leaves or takes this step, on 15 sites a nm².", "collisions_per_site_and_s_at_10_Pa": [6300.0, 5700.0, 5300.0], "log10_chance_per_collision": {"rev-vdW-DF2": [0.0, 0.0, 0.0], "r²SCAN+rVV10": [0.0, 0.0, 0.0], "optB88-vdW": [0.0, 0.0, 0.0], "RPBE": [-2.9, -3.1, -3.2], "range": [2.9, 3.1, 3.2], "range_without_RPBE": [0.0, 0.0, 0.0]}}}, "in_rev-vdW-DF2": {"apart": {"Ni(CH2CHCH2)(Cp)*": "Ni to 1 Si; C to 1 Si", "Ni(Cp)*": "Ni to 3 Ni and 4 Si; C to 1 Si", "CH2CHCH2*": "C to 1 Si (×3)"}, "along_the_path": {"before": {"eV_against_the_top_on_the_structures_mesh": -0.14, "parting_Ni1–C2_Å": 2.23, "bonded": "Ni to 1 Ni and 2 Si; C to 1 Si"}, "top": {"eV_against_the_top_on_the_structures_mesh": 0.0, "parting_Ni1–C2_Å": 2.82, "bonded": "Ni to 1 Ni and 2 Si; C to 1 Si"}, "after": {"eV_against_the_top_on_the_structures_mesh": -0.7, "parting_Ni1–C2_Å": 4.14, "bonded": "Ni to 1 Ni and 2 Si; C to 1 Si"}}, "at_the_top": {"bonds_to_the_slab_Å": {"Ni1–Si(s)": [2.3, 2.35], "Ni1–Ni(s)": [2.59], "C7–Si(s)": [1.92]}, "own_bonds_Å": {"C2–C5": 1.34, "C5–C7": 1.49, "Ni1–C12": 2.1, "C10–C12": 1.44, "Ni1–C14": 2.05, "C12–C14": 1.44, "C14–C16": 1.42, "C10–C18": 1.4, "C16–C18": 1.42}, "bader_charge_e": -0.74, "bader_charges_e": {"Ni1": 0.14, "C2": -0.08, "C5": -0.03, "C7": -0.63, "C10": -0.06, "C12": -0.14, "C14": -0.13, "C16": -0.07, "C18": -0.04}, "work_function_eV": {"clean": 4.74, "with_it": 4.32}, "d_band_centre_of_the_bonded_atoms_when_clean_eV": -2.67, "largest_move_of_a_slab_atom_Å": 0.2, "wavenumbers_cm-1": "89i 44 52 63 98 104 126 137 146 160 172 184 224 362 401 517 572 577 589 714 730 759 800 805 810 851 877 887 914 960 980 996 1023 1037 1042 1092 1108 1190 1239 1283 1310 1323 1358 1388 1396 1436 1611 2884 2941 3041 3053 3078 3105 3115 3127 3137 3138", "structure_Å": "Ni1 0.00 0.00 1.61; C2 -1.61 2.05 2.69; H3 -2.11 1.49 3.47; H4 -2.18 2.19 1.76; C5 -0.42 2.64 2.88; H6 0.07 2.52 3.85; C7 0.30 3.50 1.89; H8 0.08 4.57 2.06; H9 1.39 3.39 2.03; C10 1.27 -0.11 3.92; H11 2.12 0.51 4.21; C12 1.28 -1.09 2.87; H13 2.18 -1.55 2.45; C14 -0.04 -1.66 2.81; H15 -0.33 -2.56 2.27; C16 -0.83 -1.00 3.79; H17 -1.88 -1.20 3.98; C18 -0.01 -0.08 4.49; H19 -0.34 0.59 5.29; Ni(s) -0.05 1.00 -0.77; Si(s) -1.82 -0.21 0.14; Si(s) 1.74 -0.18 0.11; Si(s) -0.01 3.19 0.03"}}, "run_times": ["a search for a fragment's poses with the learned potential PET-MAD (127 atoms): 819 s on 16 vCPUs (AMD EPYC).", "a search for a step's saddles with the learned potential PET-MAD (127 atoms): 3,008 s on 16 vCPUs (AMD EPYC).", "rev-vdW-DF2 search for a saddle and its ends in our DFT code, with the learned potential PET-MAD choosing the steps, 2 runs (127 atoms): 2,037 to 2,349 s each on 16 vCPUs (AMD EPYC, Intel Xeon).", "rev-vdW-DF2 relaxation of a slab in our DFT code (108 atoms): 33 s on 16 vCPUs (AMD EPYC).", "rev-vdW-DF2 single point on a slab in our DFT code, with a search for lower electronic states, 3 runs (108 to 127 atoms): 26 to 524 s each on 16 vCPUs (AMD EPYC, Intel Xeon).", "r²SCAN+rVV10 single point on a slab in our DFT code, with a search for lower electronic states, 2 runs (108 to 127 atoms): 154 to 654 s each on 16 vCPUs (AMD EPYC, Intel Xeon).", "optB88-vdW single point on a slab in our DFT code, with a search for lower electronic states, 2 runs (108 to 127 atoms): 47 to 265 s each on 16 vCPUs (AMD EPYC, Intel Xeon).", "RPBE single point on a slab in our DFT code, with a search for lower electronic states, 2 runs (108 to 127 atoms): 34 to 66 s each on 16 vCPUs (AMD EPYC).", "searches for saddles and their ends with a learned potential, and not DFT (127 atoms): 23 s on one shared H100.", "rev-vdW-DF2 force constants of an adsorbate by finite differences in our DFT code, 4 runs (127 atoms): 610 to 1,975 s each on 16 vCPUs (AMD EPYC, Intel Xeon)."]}